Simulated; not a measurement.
{"formula": "ZrS2", "space_group": "P6_3mc", "property": "piezoelectric response", "method": {"name": "r²SCAN+rVV10, from the Berry phases and stresses of strained cells, the Born charges and the vibrations at Γ, at 0 K, with the response to a field in r²SCAN", "program": "dft", "known_error": "In our tests of r²SCAN on three crystals like wurtzite, d₃₃ was 2 to 20% from the measured one, and a soft crystal's coefficients, or those whose electrons' and atoms' parts largely cancel, can be much further off."}, "notes": ["The coefficients are the independent ones of one domain, in Voigt's notation, with x along a and y in the plane of a and b. e is for a held strain, and d for a free crystal. Both change sign in the inverted crystal.", "The remaining notes are on the crystal's structure and ground state.", "The gap in r²SCAN+rVV10 is typically 20 to 30% too narrow, by our tests."], "caution": "Some of these results are doubtful; see the notes after them.", "structure": {"cell": {"a": 3.677, "c": 11.854}, "sites": [["Zr", "2b", "1/3", "2/3", 0], ["S", "2a", 0, 0, 0.1216], ["S", "2b", "1/3", "2/3", 0.3785]], "relaxed_in": "r²SCAN+rVV10", "starting_structure": "a calculated one from the Open Quantum Materials Database"}, "values": {"largest_longitudinal_e_C_per_m2": 0.03, "largest_longitudinal_d_pC_per_N": 3.7, "largest_shear_d_pC_per_N": 9.9, "size_of_hydrostatic_d_pC_per_N": 0.7, "largest_longitudinal_g_mV_m_per_N": 16.1, "largest_thickness_coupling_k2_percent": 0.0, "largest_shear_thickness_coupling_k2_percent": 0.2, "largest_clamped_film_e31f_C_per_m2": 0.08, "largest_harvesting_figure_GPa": 0.05, "e_C_per_m2": {"e15": -0.06, "e31": 0.04, "e33": 0.01}, "d_pC_per_N": {"d15": -9.9, "d31": 0.2, "d33": 0.2}, "elastic_constants_GPa": {"C11": 140, "C12": 29.2, "C13": 9.5, "C33": 34.0, "C44": 6.5}}, "ground_state": {"method": "r²SCAN+rVV10", "program": "dft", "energy_above_hull_meV_per_atom": 0, "magnetic_order": "none"}, "notes_on_the_results": {"notes": ["The longitudinal e is largest in size along any direction 57° from c, at −0.03 C/m². Of that, 0.00 comes from the electrons with the atoms held, and −0.03 from the atoms' shifts.", "A plate's most nearly longitudinal thickness vibration has a coupling k² of under 0.1%, however the plate is cut. A shear thickness vibration's k² is up to 0.2%, with the normal along any direction normal to c. Its motion is along (x, y, z) = (0.00, 0.00, 1.00) if the normal lies along x, with an e of 0.06 C/m² in size and a stiffness at zero field of 6.5 GPa. The static permittivity along that normal is 42.2.", "In a film that its substrate holds in the plane, the transverse coefficient e₃₁,f, which is the charge on its faces for a stretch in the plane, is up to 0.08 C/m² in size, with the film's normal along any direction 60° from c. With that normal, e₃₁,f is +0.08 C/m² for a stretch along (x, y, z) = (−0.50, 0.00, 0.87) if the normal lies between x and z, against +0.03 for one across that. Of the +0.08, +0.01 comes from the electrons with the atoms held, and +0.07 from the atoms' shifts, to which the vibration at 162 cm⁻¹ (59% S and 41% Zr, by kinetic energy) gives +0.07. The harvesting figure e₃₁,f²/ε is under 0.1 GPa.", "In size, the largest longitudinal d is 3.7 pC/N, along any direction 55° from c. The largest voltage coefficient g of a plate with electrodes on its faces, which is d over the free crystal's permittivity, both along its normal, is 16.1 mV m/N, along any direction 39° from c. The largest shear coefficient of any cut is 9.9 pC/N in size, with the field along any direction normal to c, and the shear in a plane that contains the field. The hydrostatic coefficient, which is the polarisation that an equal pressure on all sides gives, is 0.7 pC/N in size. For a field along the polar axis, in whichever sense gives the larger result, the least of the three principal strain coefficients is 0.2 pC/N. That is no further from zero than its error of 0.8 pC/N, so its sign isn't settled.", "No total e here reaches 0.1 C/m², and two programs' values can differ by 0.02 C/m², so e and the figures that follow from it are rough.", "The remaining notes are on the crystal's structure and ground state.", "The crystal's relaxation began in space group Cmc2_1 with 6 atoms in the primitive cell, and ended within 0.03 Å of the higher symmetry of space group P6_3mc."]}, "run_times": {"this_property": ["r²SCAN+rVV10 finite-difference Γ-point phonons with their ground state (6 atoms, 128 k-points): 17 s on 16 vCPUs (AMD EPYC).", "r²SCAN DFPT permittivity and Born charges with their ground state (6 atoms, 128 k-points, 500-point k-mesh for the density and further k-points of its own for the field's response): 36 s on 16 vCPUs (Intel Xeon).", "r²SCAN+rVV10 single point with Berry-phase polarisation, 7 runs (6 atoms, 243 k-points): 8 to 12 s each on 4 vCPUs (AMD EPYC), summing to 69 s.", "Together these used 19 vCPU-minutes."]}}